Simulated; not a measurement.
{"material": "amorphous Al₀.₈Si₀.₂O₁.₆ on SiGe₃", "family": "amorphous insulators on silicon, germanium and other cubic channels", "design": {"channel": "SiGe3", "host": "Al", "guest": "Si", "share": 0.2, "nitrogen": 0}, "what": "one periodic stack of amorphous Al₀.₈Si₀.₂O₁.₆ and SiGe₃(001), with two interfaces", "formula": "Al44Ge64O104Si35", "method": "A stack is periodic, with two abrupt interfaces on SiGe₃(001), and has no native oxide, interlayer, hydrogen or fixed charge. The insulator has just enough extra anions to take the electrons of the faces' cut bonds. The channel is an unstrained, ordered cell of eight atoms, and not a random alloy. The insulator was melted and quenched between the faces by the learned potential PET-MAD, with every mass set to 25 u, under restraints that keep the channel whole, its back bonds free of anions, the anions apart and the film unpolarised. Then r²SCAN relaxed it for up to about eight steps at one k-point, with the channel's inner planes held, and lined up the two sides by the potentials at their atoms. The insulator's edges are medians over 6 cells of the glass alone, which PET-MAD quenched and r²SCAN relaxed. They are from PBE0 with 1/ε∞ of exact exchange, in one snapshot of PET-MAD's zero-point and 300 K vibrations. The channel's edges are HSE06's at r²SCAN's lattice, with the valence edge raised as spin–orbit coupling raises r²SCAN's. The code is our DFT code, but for the channel's lattice and spin–orbit shift and the glass's ε∞, which are VASP's.", "check_against_measurements": {"summary": "This method failed its check, against internal photoemission from one group on 12 channels and photoemission from seven groups on silicon. Between channels, a change in the insulator's conduction edge over the channel's valence edge was 0.68 eV off (root mean square), where 0.5 was allowed and predicting no change gives 0.70. A change of insulator was 0.69 eV off for electrons, against 0.64, and 0.87 for holes, against 0.92. Without silica, both were about twice as far off as predicting no change. Against internal photoemission, the conduction edges of insulators other than silica lay 0.5 eV too low on silicon, on average, and 0.5 eV too high on germanium. Barriers for holes were 0.7 eV too high on average, and Al₂O₃'s and HfO₂'s on silicon 0.9 to 2.3 eV too high. Nine of the alloy channels weren't compared, SiGe among them. The channel's gap, which the barrier for electrons subtracts, is unchecked, as are the density, the permittivity and the bonds.", "properties": {}}, "caveats": ["The potential feels no long-range field, and it sets where the ions near the interface end up, and so the interface's dipole. Melting eight pairs again in r²SCAN moved their mean barriers by up to 0.7 eV, and the standard errors leave that out.", "A stack has a gap if r²SCAN gives it over 0.3 eV at its one k-point. The others are averaged in, and the mean is unsound if they are the majority.", "By our own rule, a cell is partly crystallised if its cations' strongest Bragg peak is over half a perfect crystal's. Glassy ones have 0.15 to 0.4 of it, and some lie between.", "The hybrid's gaps of these glasses can miss those of real films by about 2 eV either way. Silica's is 9.9 eV against a measured 8.9 (Afanas'ev and Stesmans, 2000)."], "this_stack": {"electron_barrier_ev": 2.707, "hole_barrier_ev": 4.008, "r2scan_gap_at_one_k_point_ev": 1.116}, "mean_of_all_stacks": {"electron_barrier_ev": 2.854, "hole_barrier_ev": 3.862, "percent_with_a_gap": 100.0}, "partly_crystallised": false, "strongest_bragg_peak_of_the_cations": 0.232, "mean_atom_of_the_channel_faces": {"bonds_to_insulator_anions": 2.062, "bonds_to_insulator_cations": 0.0, "bonds_along_the_face": 0.0, "share_with_under_four_bonds": 0.0}, "largest_force_left_ev_angstrom": 0.09, "quench_ps": 13.8, "structure_from_learned_potential": {"lattice_angstrom": [[11.229, 0.0, 0.0], [0.0, 11.229, 0.0], [0.0, 0.0, 32.24]], "sites_fractional": [["Ge", 0.0197, 0.0165, 0.4347], ["Ge", 0.2355, 0.2185, 0.4345], ["Ge", 0.0286, 0.5233, 0.4355], ["Ge", 0.241, 0.7194, 0.4258], ["Ge", 0.5221, 0.0072, 0.4459], ["Ge", 0.7367, 0.2257, 0.4437], ["Ge", 0.5169, 0.5235, 0.4225], ["Ge", 0.7361, 0.7186, 0.4363], ["Ge", 0.3801, 0.1063, 0.3946], ["Ge", 0.3754, 0.624, 0.3783], ["Ge", 0.8715, 0.1235, 0.3937], ["Ge", 0.8794, 0.6172, 0.3906], ["Si", 0.1315, 0.3725, 0.3937], ["Si", 0.1269, 0.8735, 0.3915], ["Si", 0.6352, 0.3658, 0.3939], ["Si", 0.6274, 0.8743, 0.3966], ["Si", 0.2504, 0.9951, 0.3492], ["Si", 0.2449, 0.4893, 0.3463], ["Si", 0.7488, 0.9956, 0.351], ["Si", 0.7496, 0.4936, 0.3495], ["Ge", 0.9988, 0.2532, 0.3506], ["Ge", 0.9985, 0.7536, 0.3487], ["Ge", 0.4994, 0.2473, 0.3513], ["Ge", 0.5079, 0.7627, 0.3468], ["Ge", 0.1264, 0.1236, 0.3048], ["Ge", 0.3736, 0.3764, 0.3048], ["Ge", 0.1264, 0.6236, 0.3048], ["Ge", 0.3736, 0.8764, 0.3048], ["Ge", 0.6264, 0.1236, 0.3048], ["Ge", 0.8736, 0.3764, 0.3048], ["Ge", 0.6264, 0.6236, 0.3048], ["Ge", 0.8736, 0.8764, 0.3048], ["Ge", 0.0014, 0.9986, 0.2603], ["Ge", 0.2486, 0.2514, 0.2603], ["Ge", 0.0014, 0.4986, 0.2603], ["Ge", 0.2486, 0.7514, 0.2603], ["Ge", 0.5014, 0.9986, 0.2603], ["Ge", 0.7486, 0.2514, 0.2603], ["Ge", 0.5014, 0.4986, 0.2603], ["Ge", 0.7486, 0.7514, 0.2603], ["Ge", 0.3736, 0.1236, 0.2167], ["Ge", 0.3736, 0.6236, 0.2167], ["Ge", 0.8736, 0.1236, 0.2167], ["Ge", 0.8736, 0.6236, 0.2167], ["Si", 0.1264, 0.3764, 0.2167], ["Si", 0.1264, 0.8764, 0.2167], ["Si", 0.6264, 0.3764, 0.2167], ["Si", 0.6264, 0.8764, 0.2167], ["Si", 0.2486, 0.9986, 0.1742], ["Si", 0.2486, 0.4986, 0.1742], ["Si", 0.7486, 0.9986, 0.1742], ["Si", 0.7486, 0.4986, 0.1742], ["Ge", 0.0014, 0.2514, 0.1741], ["Ge", 0.0014, 0.7514, 0.1741], ["Ge", 0.5014, 0.2514, 0.1741], ["Ge", 0.5014, 0.7514, 0.1741], ["Ge", 0.1264, 0.1236, 0.1306], ["Ge", 0.3736, 0.3764, 0.1306], ["Ge", 0.1264, 0.6236, 0.1306], ["Ge", 0.3736, 0.8764, 0.1306], ["Ge", 0.6264, 0.1236, 0.1306], ["Ge", 0.8736, 0.3764, 0.1306], ["Ge", 0.6264, 0.6236, 0.1306], ["Ge", 0.8736, 0.8764, 0.1306], ["Ge", 0.0, 1.0, 0.0856], ["Ge", 0.2437, 0.2582, 0.088], ["Ge", 0.9929, 0.5096, 0.0871], ["Ge", 0.2538, 0.7517, 0.0826], ["Ge", 0.5067, 0.9933, 0.0865], ["Ge", 0.7432, 0.2569, 0.0849], ["Ge", 0.5025, 0.4985, 0.0845], ["Ge", 0.756, 0.7489, 0.0837], ["Ge", 0.3833, 0.1373, 0.051], ["Ge", 0.3831, 0.618, 0.0378], ["Ge", 0.8634, 0.1204, 0.0435], ["Ge", 0.8708, 0.6161, 0.0356], ["Si", 0.1218, 0.3913, 0.0477], ["Si", 0.1329, 0.8903, 0.0413], ["Si", 0.6304, 0.3886, 0.0376], ["Si", 0.6366, 0.8757, 0.0408], ["Si", 0.2666, 0.0263, 0.0071], ["Si", 0.2399, 0.4978, 0.9999], ["Si", 0.7221, 0.026, 0.9969], ["Si", 0.7441, 0.4988, 0.985], ["Ge", 0.9662, 0.2867, 0.0119], ["Ge", 0.9999, 0.7666, 0.9992], ["Ge", 0.5144, 0.2378, 0.0017], ["Ge", 0.5484, 0.7208, 0.9976], ["Al", 0.3822, 0.1072, 0.6004], ["O", 0.4462, 0.5664, 0.7791], ["Al", 0.8731, 0.6812, 0.8251], ["O", 0.0476, 0.768, 0.9437], ["O", 0.599, 0.1535, 0.8744], ["Al", 0.0997, 0.1539, 0.9404], ["O", 0.6272, 0.6036, 0.4591], ["O", 0.9376, 0.4845, 0.4762], ["O", 0.008, 0.7789, 0.5228], ["Al", 0.8301, 0.9332, 0.7249], ["Si", 0.9613, 0.5922, 0.6689], ["Al", 0.1066, 0.3342, 0.8683], ["Al", 0.7525, 0.5712, 0.8857], ["O", 0.4199, 0.9949, 0.9147], ["Al", 0.0626, 0.7548, 0.7803], ["O", 0.7644, 0.4575, 0.7544], ["O", 0.499, 0.0662, 0.6364], ["O", 0.7699, 0.2935, 0.8273], ["O", 0.9353, 0.8656, 0.7605], ["O", 0.5358, 0.4929, 0.6921], ["Al", 0.493, 0.9023, 0.6276], ["O", 0.7658, 0.4726, 0.9299], ["O", 0.3152, 0.2694, 0.4774], ["O", 0.1716, 0.6034, 0.9761], ["O", 0.402, 0.5038, 0.4584], ["O", 0.3424, 0.6678, 0.7187], ["Al", 0.7563, 0.5216, 0.6003], ["O", 0.7792, 0.0211, 0.7664], ["O", 0.2178, 0.1957, 0.7722], ["Al", 0.612, 0.259, 0.8337], ["Al", 0.5858, 0.7091, 0.5863], ["Si", 0.7862, 0.9037, 0.594], ["O", 0.369, 0.9538, 0.5896], ["Si", 0.4536, 0.9007, 0.7944], ["O", 0.2398, 0.1242, 0.6301], ["O", 0.8039, 0.2772, 0.4887], ["Al", 0.7083, 0.6979, 0.6813], ["O", 0.8419, 0.6293, 0.6969], ["O", 0.6174, 0.6444, 0.8678], ["Si", 0.9045, 0.9464, 0.9436], ["Al", 0.9919, 0.4553, 0.5839], ["O", 0.4775, 0.9441, 0.4929], ["Al", 0.3043, 0.8224, 0.7122], ["O", 0.0995, 0.5573, 0.5561], ["O", 0.7706, 0.0152, 0.9466], ["O", 0.4283, 0.0043, 0.827], ["O", 0.6749, 0.5952, 0.5595], ["O", 0.1904, 0.2417, 0.9049], ["Al", 0.8846, 0.538, 0.7414], ["O", 0.5284, 0.4253, 0.5224], ["Al", 0.6383, 0.7965, 0.849], ["Al", 0.0576, 0.966, 0.735], ["Al", 0.307, 0.8077, 0.5873], ["O", 0.1319, 0.3849, 0.6067], ["Al", 0.1309, 0.7073, 0.5423], ["O", 0.412, 0.2318, 0.5739], ["O", 0.9394, 0.0029, 0.6968], ["O", 0.6516, 0.6136, 0.9765], ["O", 0.0466, 0.7028, 0.6648], ["Si", 0.5644, 0.4159, 0.6513], ["O", 0.1401, 0.6658, 0.8832], ["O", 0.0019, 0.4909, 0.704], ["O", 0.2276, 0.1336, 0.9722], ["O", 0.8001, 0.7671, 0.4826], ["O", 0.4009, 0.1376, 0.7074], ["O", 0.1716, 0.4569, 0.8481], ["Al", 0.3899, 0.3931, 0.494], ["Al", 0.6385, 0.0878, 0.7587], ["Al", 0.1114, 0.3882, 0.7261], ["O", 0.0289, 0.0595, 0.7785], ["Al", 0.994, 0.7665, 0.8882], ["Si", 0.1878, 0.0041, 0.6553], ["O", 0.3601, 0.9303, 0.9888], ["O", 0.6177, 0.1215, 0.9909], ["O", 0.2145, 0.4688, 0.751], ["O", 0.3601, 0.5862, 0.8577], ["O", 0.9388, 0.9607, 0.4773], ["Al", 0.4985, 0.5679, 0.8332], ["O", 0.8103, 0.0269, 0.6178], ["O", 0.1973, 0.6628, 0.8027], ["O", 0.4706, 0.8693, 0.6817], ["O", 0.7728, 0.8074, 0.8197], ["Al", 0.4112, 0.8031, 0.5029], ["O", 0.2571, 0.8813, 0.6618], ["O", 0.844, 0.0639, 0.8458], ["Al", 0.7301, 0.43, 0.8044], ["O", 0.4545, 0.2497, 0.9514], ["O", 0.3174, 0.4304, 0.5411], ["O", 0.5684, 0.942, 0.7643], ["O", 0.9022, 0.8918, 0.8986], ["O", 0.8158, 0.91, 0.5447], ["Si", 0.0779, 0.195, 0.7838], ["Al", 0.8871, 0.2245, 0.8541], ["Al", 0.5806, 0.8605, 0.7178], ["O", 0.7276, 0.8556, 0.6953], ["O", 0.8826, 0.872, 0.9864], ["O", 0.6991, 0.4174, 0.6344], ["O", 0.8804, 0.8066, 0.613], ["O", 0.6308, 0.0938, 0.7046], ["O", 0.6227, 0.125, 0.4601], ["Al", 0.0321, 0.8077, 0.625], ["Al", 0.9017, 0.3761, 0.5126], ["O", 0.7957, 0.5414, 0.8329], ["Al", 0.3045, 0.263, 0.9449], ["Al", 0.1359, 0.2602, 0.6396], ["O", 0.001, 0.7944, 0.8316], ["Si", 0.8949, 0.853, 0.5073], ["O", 0.1443, 0.8294, 0.7389], ["Al", 0.7363, 0.0666, 0.8892], ["O", 0.0448, 0.2241, 0.8332], ["Al", 0.1717, 0.4142, 0.5527], ["O", 0.0198, 0.0288, 0.9473], ["O", 0.3565, 0.8743, 0.7603], ["O", 0.5323, 0.2787, 0.6624], ["Al", 0.488, 0.5973, 0.7258], ["Al", 0.5061, 0.0244, 0.8722], ["O", 0.1238, 0.121, 0.4555], ["Al", 0.2612, 0.1786, 0.7211], ["O", 0.9601, 0.359, 0.8849], ["O", 0.0626, 0.9662, 0.6324], ["O", 0.6778, 0.6538, 0.6312], ["O", 0.153, 0.7728, 0.5933], ["O", 0.5779, 0.1964, 0.7876], ["O", 0.6407, 0.8656, 0.5992], ["O", 0.8163, 0.2044, 0.9051], ["O", 0.9185, 0.5362, 0.6251], ["O", 0.2821, 0.7669, 0.5339], ["O", 0.4796, 0.46, 0.6132], ["Al", 0.4479, 0.3795, 0.5701], ["O", 0.4437, 0.753, 0.6081], ["O", 0.5145, 0.7092, 0.5292], ["Al", 0.873, 0.3352, 0.9301], ["O", 0.3599, 0.7756, 0.4536], ["O", 0.1894, 0.2937, 0.6904], ["O", 0.5833, 0.4223, 0.8309], ["O", 0.0166, 0.2991, 0.7565], ["O", 0.1669, 0.053, 0.7032], ["O", 0.8765, 0.6664, 0.8837], ["O", 0.6015, 0.7024, 0.723], ["O", 0.9531, 0.6327, 0.778], ["O", 0.5212, 0.8021, 0.9512], ["O", 0.9969, 0.2024, 0.6414], ["Al", 0.1867, 0.6985, 0.9346], ["Al", 0.2906, 0.5906, 0.7641], ["Al", 0.9343, 0.0663, 0.6459], ["O", 0.1405, 0.6261, 0.4557], ["Si", 0.2196, 0.5912, 0.8482], ["Si", 0.519, 0.1468, 0.6793], ["O", 0.2747, 0.3991, 0.9665], ["O", 0.0402, 0.3434, 0.5373], ["O", 0.0081, 0.2674, 0.9581], ["O", 0.3003, 0.7931, 0.9273], ["Al", 0.8655, 0.9462, 0.8072], ["O", 0.8472, 0.3754, 0.9859], ["Al", 0.5875, 0.575, 0.5148], ["O", 0.5068, 0.7853, 0.8194], ["O", 0.6394, 0.9344, 0.8763], ["O", 0.8493, 0.4406, 0.5611], ["Si", 0.4017, 0.8805, 0.9431]]}, "structure_after_r2scan": {"lattice_angstrom": [[11.229, 0.0, 0.0], [0.0, 11.229, 0.0], [0.0, 0.0, 32.24]], "sites_fractional": [["Ge", 0.0229, 0.0205, 0.4341], ["Ge", 0.2345, 0.2242, 0.4302], ["Ge", 0.0262, 0.5234, 0.4341], ["Ge", 0.2371, 0.7212, 0.425], ["Ge", 0.5213, 0.0072, 0.4445], ["Ge", 0.7339, 0.2265, 0.4416], ["Ge", 0.5222, 0.5301, 0.4241], ["Ge", 0.7415, 0.7236, 0.4353], ["Ge", 0.38, 0.1066, 0.3938], ["Ge", 0.3726, 0.6206, 0.3801], ["Ge", 0.8708, 0.1225, 0.3934], ["Ge", 0.8801, 0.6202, 0.3897], ["Si", 0.1268, 0.3734, 0.392], ["Si", 0.1263, 0.8755, 0.3912], ["Si", 0.6324, 0.3681, 0.3941], ["Si", 0.6278, 0.8735, 0.3965], ["Si", 0.2509, 0.9955, 0.3485], ["Si", 0.2444, 0.4884, 0.3456], ["Si", 0.7485, 0.9952, 0.3502], ["Si", 0.7495, 0.4948, 0.3491], ["Ge", 0.9968, 0.2518, 0.3494], ["Ge", 0.9997, 0.7549, 0.3478], ["Ge", 0.4992, 0.2479, 0.3506], ["Ge", 0.5062, 0.7598, 0.3473], ["Ge", 0.1264, 0.1236, 0.3048], ["Ge", 0.3736, 0.3764, 0.3048], ["Ge", 0.1264, 0.6236, 0.3048], ["Ge", 0.3736, 0.8764, 0.3048], ["Ge", 0.6264, 0.1236, 0.3048], ["Ge", 0.8736, 0.3764, 0.3048], ["Ge", 0.6264, 0.6236, 0.3048], ["Ge", 0.8736, 0.8764, 0.3048], ["Ge", 0.0014, 0.9986, 0.2603], ["Ge", 0.2486, 0.2514, 0.2603], ["Ge", 0.0014, 0.4986, 0.2603], ["Ge", 0.2486, 0.7514, 0.2603], ["Ge", 0.5014, 0.9986, 0.2603], ["Ge", 0.7486, 0.2514, 0.2603], ["Ge", 0.5014, 0.4986, 0.2603], ["Ge", 0.7486, 0.7514, 0.2603], ["Ge", 0.3736, 0.1236, 0.2167], ["Ge", 0.3736, 0.6236, 0.2167], ["Ge", 0.8736, 0.1236, 0.2167], ["Ge", 0.8736, 0.6236, 0.2167], ["Si", 0.1264, 0.3764, 0.2167], ["Si", 0.1264, 0.8764, 0.2167], ["Si", 0.6264, 0.3764, 0.2167], ["Si", 0.6264, 0.8764, 0.2167], ["Si", 0.2486, 0.9986, 0.1742], ["Si", 0.2486, 0.4986, 0.1742], ["Si", 0.7486, 0.9986, 0.1742], ["Si", 0.7486, 0.4986, 0.1742], ["Ge", 0.0014, 0.2514, 0.1741], ["Ge", 0.0014, 0.7514, 0.1741], ["Ge", 0.5014, 0.2514, 0.1741], ["Ge", 0.5014, 0.7514, 0.1741], ["Ge", 0.1264, 0.1236, 0.1306], ["Ge", 0.3736, 0.3764, 0.1306], ["Ge", 0.1264, 0.6236, 0.1306], ["Ge", 0.3736, 0.8764, 0.1306], ["Ge", 0.6264, 0.1236, 0.1306], ["Ge", 0.8736, 0.3764, 0.1306], ["Ge", 0.6264, 0.6236, 0.1306], ["Ge", 0.8736, 0.8764, 0.1306], ["Ge", 0.9991, 0.9996, 0.086], ["Ge", 0.2447, 0.2563, 0.0889], ["Ge", 0.9922, 0.5092, 0.0875], ["Ge", 0.2542, 0.7514, 0.0832], ["Ge", 0.5061, 0.9941, 0.0867], ["Ge", 0.7421, 0.2555, 0.0848], ["Ge", 0.5006, 0.4988, 0.0844], ["Ge", 0.7568, 0.7489, 0.0841], ["Ge", 0.3817, 0.1363, 0.0503], ["Ge", 0.3796, 0.6193, 0.0373], ["Ge", 0.8637, 0.1182, 0.0429], ["Ge", 0.871, 0.6161, 0.0355], ["Si", 0.1214, 0.3878, 0.0492], ["Si", 0.1321, 0.8883, 0.042], ["Si", 0.6252, 0.3846, 0.0374], ["Si", 0.6361, 0.8756, 0.0412], ["Si", 0.2652, 0.0214, 0.0076], ["Si", 0.2419, 0.4875, 0.0017], ["Si", 0.7221, 0.0238, 0.9971], ["Si", 0.7398, 0.4981, 0.9876], ["Ge", 0.9659, 0.2856, 0.013], ["Ge", 0.9985, 0.767, 0.0006], ["Ge", 0.5121, 0.2331, 0.9996], ["Ge", 0.5476, 0.7223, 0.9983], ["Al", 0.3668, 0.0996, 0.6017], ["O", 0.4385, 0.565, 0.7776], ["Al", 0.8681, 0.6736, 0.8279], ["O", 0.0498, 0.7588, 0.9458], ["O", 0.5813, 0.1505, 0.8728], ["Al", 0.0949, 0.1515, 0.9407], ["O", 0.6377, 0.6085, 0.4568], ["O", 0.9343, 0.4871, 0.4749], ["O", 0.009, 0.7788, 0.522], ["Al", 0.8223, 0.9259, 0.7285], ["Si", 0.9508, 0.5844, 0.669], ["Al", 0.096, 0.3319, 0.8705], ["Al", 0.7473, 0.5663, 0.8886], ["O", 0.4029, 0.9818, 0.9124], ["Al", 0.0527, 0.7444, 0.7828], ["O", 0.7534, 0.4552, 0.7554], ["O", 0.4931, 0.0701, 0.6345], ["O", 0.7566, 0.2892, 0.8274], ["O", 0.9263, 0.8634, 0.7652], ["O", 0.5347, 0.491, 0.6923], ["Al", 0.4951, 0.9008, 0.6232], ["O", 0.758, 0.4686, 0.9329], ["O", 0.3161, 0.2947, 0.4693], ["O", 0.1678, 0.5736, 0.9717], ["O", 0.4412, 0.5265, 0.472], ["O", 0.3249, 0.6527, 0.7171], ["Al", 0.7447, 0.5185, 0.5979], ["O", 0.7665, 0.0152, 0.7694], ["O", 0.2098, 0.1914, 0.7745], ["Al", 0.597, 0.2586, 0.8327], ["Al", 0.5846, 0.7087, 0.5822], ["Si", 0.7869, 0.9012, 0.5929], ["O", 0.3628, 0.9477, 0.5898], ["Si", 0.4482, 0.8771, 0.7947], ["O", 0.2298, 0.113, 0.6333], ["O", 0.8017, 0.2782, 0.4865], ["Al", 0.6969, 0.6946, 0.6797], ["O", 0.8303, 0.6223, 0.696], ["O", 0.6138, 0.6417, 0.8723], ["Si", 0.9004, 0.9416, 0.9419], ["Al", 0.984, 0.452, 0.5834], ["O", 0.4734, 0.9471, 0.4916], ["Al", 0.2771, 0.8038, 0.7161], ["O", 0.0954, 0.5556, 0.5579], ["O", 0.7663, 0.0089, 0.9459], ["O", 0.4171, 0.9807, 0.8267], ["O", 0.66, 0.5862, 0.5569], ["O", 0.1856, 0.2436, 0.9069], ["Al", 0.872, 0.5353, 0.7413], ["O", 0.5251, 0.4079, 0.5281], ["Al", 0.6342, 0.7913, 0.8531], ["Al", 0.047, 0.9626, 0.7391], ["Al", 0.3054, 0.8009, 0.5863], ["O", 0.1221, 0.3757, 0.6069], ["Al", 0.1276, 0.7046, 0.5428], ["O", 0.3839, 0.22, 0.5721], ["O", 0.9303, 0.0007, 0.7012], ["O", 0.6503, 0.615, 0.9777], ["O", 0.0386, 0.6939, 0.6652], ["Si", 0.5608, 0.4021, 0.6542], ["O", 0.1405, 0.6622, 0.8842], ["O", 0.991, 0.485, 0.705], ["O", 0.2224, 0.1254, 0.9722], ["O", 0.8037, 0.7769, 0.4811], ["O", 0.3888, 0.1342, 0.7059], ["O", 0.1625, 0.453, 0.8499], ["Al", 0.3922, 0.3971, 0.4966], ["Al", 0.6226, 0.0741, 0.7617], ["Al", 0.0982, 0.3804, 0.727], ["O", 0.0215, 0.0548, 0.7826], ["Al", 0.9939, 0.7536, 0.8904], ["Si", 0.1803, 0.9953, 0.66], ["O", 0.3609, 0.9292, 0.9888], ["O", 0.6203, 0.1206, 0.99], ["O", 0.2037, 0.455, 0.753], ["O", 0.3549, 0.5818, 0.8572], ["O", 0.9475, 0.9673, 0.4781], ["Al", 0.4933, 0.5778, 0.8319], ["O", 0.8062, 0.0193, 0.62], ["O", 0.19, 0.6519, 0.8026], ["O", 0.4787, 0.8686, 0.6751], ["O", 0.7686, 0.803, 0.8241], ["Al", 0.4075, 0.8056, 0.5018], ["O", 0.2504, 0.8735, 0.6671], ["O", 0.8327, 0.0624, 0.8494], ["Al", 0.7199, 0.4286, 0.8055], ["O", 0.4547, 0.2309, 0.9483], ["O", 0.3115, 0.4278, 0.5424], ["O", 0.5604, 0.9252, 0.766], ["O", 0.8986, 0.8763, 0.8989], ["O", 0.8219, 0.9165, 0.5443], ["Si", 0.0698, 0.1908, 0.7863], ["Al", 0.8739, 0.2243, 0.8563], ["Al", 0.5775, 0.8708, 0.7139], ["O", 0.7294, 0.8483, 0.696], ["O", 0.8843, 0.8722, 0.986], ["O", 0.6877, 0.4133, 0.6316], ["O", 0.8792, 0.8003, 0.6106], ["O", 0.6101, 0.0593, 0.7071], ["O", 0.6182, 0.128, 0.4579], ["Al", 0.0281, 0.8001, 0.6256], ["Al", 0.896, 0.3785, 0.5112], ["O", 0.786, 0.5371, 0.835], ["Al", 0.3043, 0.2528, 0.946], ["Al", 0.1273, 0.253, 0.6407], ["O", 0.9992, 0.777, 0.8341], ["Si", 0.8993, 0.8582, 0.5067], ["O", 0.1301, 0.8219, 0.7417], ["Al", 0.7195, 0.0702, 0.891], ["O", 0.034, 0.223, 0.8352], ["Al", 0.1657, 0.4109, 0.5537], ["O", 0.0141, 0.0266, 0.9423], ["O", 0.3515, 0.8485, 0.7607], ["O", 0.5562, 0.2672, 0.6729], ["Al", 0.4787, 0.5972, 0.7242], ["Al", 0.4917, 0.0183, 0.8712], ["O", 0.1251, 0.1289, 0.4538], ["Al", 0.2518, 0.1748, 0.723], ["O", 0.9484, 0.3539, 0.8868], ["O", 0.0551, 0.956, 0.6374], ["O", 0.6754, 0.6526, 0.6284], ["O", 0.1513, 0.7701, 0.5941], ["O", 0.562, 0.1884, 0.7876], ["O", 0.6408, 0.8643, 0.595], ["O", 0.7959, 0.2078, 0.9069], ["O", 0.9107, 0.5277, 0.6254], ["O", 0.2784, 0.7633, 0.5331], ["O", 0.4573, 0.4229, 0.6199], ["Al", 0.4368, 0.3629, 0.5724], ["O", 0.4438, 0.7486, 0.6048], ["O", 0.5132, 0.713, 0.5266], ["Al", 0.8631, 0.3315, 0.9327], ["O", 0.3549, 0.7793, 0.4529], ["O", 0.1785, 0.287, 0.6916], ["O", 0.5719, 0.4229, 0.8296], ["O", 0.006, 0.2901, 0.7576], ["O", 0.1579, 0.0467, 0.7074], ["O", 0.8774, 0.6519, 0.8865], ["O", 0.5876, 0.7061, 0.7203], ["O", 0.9405, 0.6274, 0.7785], ["O", 0.5269, 0.807, 0.9517], ["O", 0.9898, 0.1935, 0.644], ["Al", 0.1857, 0.6847, 0.9362], ["Al", 0.2827, 0.576, 0.7641], ["Al", 0.9273, 0.0582, 0.6495], ["O", 0.1402, 0.6233, 0.4546], ["Si", 0.2144, 0.5857, 0.8487], ["Si", 0.5119, 0.1349, 0.6803], ["O", 0.2942, 0.3795, 0.9752], ["O", 0.0339, 0.3456, 0.5362], ["O", 0.0012, 0.2624, 0.9588], ["O", 0.3061, 0.7714, 0.9336], ["Al", 0.8524, 0.9447, 0.8108], ["O", 0.8447, 0.3735, 0.9883], ["Al", 0.5668, 0.568, 0.512], ["O", 0.5061, 0.7636, 0.8208], ["O", 0.6278, 0.9338, 0.8768], ["O", 0.8428, 0.4421, 0.5596], ["Si", 0.3998, 0.8728, 0.944]]}, "definitions": "The barrier for holes is the channel's valence edge less the insulator's, and that for electrons is the insulator's conduction edge less the channel's. By our own rule, the glass's valence edge passes over one filled level for every 20 anions, which in oxides usually puts it 0.2 to 0.7 eV under the highest, and with nitrogen can put it further. Its conduction edge passes over up to as many empty levels that are spread over fewer than ten atoms.", "run_times": ["r²SCAN and HSE06 on the channel's crystal in our DFT code (8 atoms): 227 s on 16 vCPUs (AMD EPYC).", "melt, quench and vibrations of the glass with PET-MAD, 6 runs (117 atoms): 1,820 to 1,961 s each on 4 vCPUs (AMD EPYC).", "r²SCAN relaxation of the glass in our DFT code, 6 runs (117 atoms): 81 to 266 s each on 16 vCPUs (AMD EPYC).", "levels of the glass in our DFT code, once with HSE06 and twice with dielectric-dependent PBE0, 6 runs (117 atoms): 115 to 319 s each on 16 vCPUs (AMD EPYC).", "melt and quench of the insulator on the channel with PET-MAD, 10 runs (247 atoms): 513 to 1,923 s each on 16 vCPUs (AMD EPYC, Intel Xeon).", "r²SCAN relaxation of the stack in our DFT code, 10 runs (247 atoms): 156 to 688 s each on 16 vCPUs (AMD EPYC, Intel Xeon)."]}